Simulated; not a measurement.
{"fragment": "Ru(CH3)F4", "formula": "RuCH3F4", "face": "RuAl(110)", "about": "Part of a network of reactions for the thermal atomic layer deposition of RuAl on itself. The slab was cut from the crystal at rev-vdW-DF2's lattice (a = 2.993 Å), and is 6.3 Å thick, with its lowest 50% of atoms held and Al and Ru outermost. In rev-vdW-DF2 its surface energy is 42% above that of the lowest face that was tried, (100), at chemical potentials midway between those of the film's equilibria with its two neighbouring solids. In rev-vdW-DF2's tests of this slab with Cl, CO and an adatom, a finer k-mesh than the energies' moved an energy of adsorption by up to 0.007 eV (0.4%), a wider cell (where the site was the same) by 0.01 eV (0.6%), and more held layers by 0.05 eV (2.7%), where the percentages are of those energies' mean size. The clean slab has no moment in rev-vdW-DF2, but r²SCAN+rVV10 has a magnetic state that is 1 meV an atom lower, which isn't used.", "method": "Plane-wave PAW DFT. rev-vdW-DF2 made the structures and vibrations, from starts that learned potentials proposed, and r²SCAN+rVV10, optB88-vdW and RPBE are single points on those structures. optB88-vdW is close kin to rev-vdW-DF2, so their agreement shows little, and RPBE has no dispersion, so it binds large fragments too weakly. A star marks what is adsorbed. Each fragment is alone in its cell on a clean face, where a film that grows is crowded and rough. Energies are electronic, with no zero-point energy unless they say so. The slab is Al32Ru32, with its lowest 32 atoms held, in a cell of 1.01 nm² by 25 Å, with a dipole correction. Its k-mesh is 2×2 shifted for structures and 3×3 for energies, which are extrapolated from a Gaussian smearing of 0.2 eV. Each energy had a search for lower electronic states. rev-vdW-DF2's also tested for a magnet, and the other methods have spin only where it found one. Free molecules and solids were relaxed in rev-vdW-DF2 too, in cells and meshes of their own, and each method has one cutoff for them and the slab. Atoms count as bonded within 1.22 times the sum of their covalent radii plus 0.1 Å, and hollows of different stacking aren't told apart. Wavenumbers are with the slab held still, so by the reduced mass the stretch of a bond to one of its atoms is too low, by up to about half where that atom is much the lighter.", "search": "The learned potential PET-MAD relaxed 112 starts, which were made by docking it at random sites. It then tried 96 changes to the lowest. Another learned potential relaxed 144 more starts. DFT relaxed 5 of the proposed structures.", "known_errors": ["Against 9 binding energies of H, O and small molecules on Ru, Rh and Ir, derived from measurements, the mean absolute error was 0.33 eV (29% of the mean size) in rev-vdW-DF2, 0.49 (43%) in r²SCAN+rVV10, 0.33 (29%) in optB88-vdW and 0.29 (25%) in RPBE. In rev-vdW-DF2, all of them were too strong. RPBE's error is mostly that of NH₃ and two alkanes, which it binds too weakly or not at all. In rev-vdW-DF2, 7 differences between them of over 0.2 eV (0.61 on average) were 25% off, and 100% had the right sign. So rev-vdW-DF2 missed our pass mark (0.2 eV and 25%, with differences under 50% off and 85% right in sign). Trends between faces are barely tested. No measured case had a halogen, a precursor or a large ligand, or was on Mo or a compound.", "In all 26 whole reactions that were checked against tabulated enthalpies (of metal halides, carbonyls and RuO₄), all four methods put the way from the gaseous precursor to the film too far uphill, by a mean 1.6 to 1.9 eV a molecule (47% to 57% of the mean size). Their spread doesn't show this error, and how it's shared among the steps is unknown.", "A random 75 early fragments were searched again, about three times as hard and from another seed. In rev-vdW-DF2 that found a state over 0.1 eV lower (3% of a mean formation energy) in 6 of them, by at most 0.8 eV. The larger ones among them had had about 50 to 65 starts on PET-MAD, where later ones have 112."], "first_starts_that_became_something_else_on_PET-MAD": {"Ru(CH3)F3* + F*": 42, "Ru(CH3)F2* + 2 F*": 4, "Ru(CH3)F* + 3 F*": 1}, "formation_energy_eV": {"reaction": "Ru(solid) + CH4(g) + 4 HF(g) → Ru(CH3)F4* + 2.5 H2(g)", "rev-vdW-DF2": -0.45, "r²SCAN+rVV10": -0.9, "optB88-vdW": -1.05, "RPBE": 1.04, "range": "2.09 eV, 243% of their mean size (0.60 eV without RPBE)", "signs": "differ, but only by RPBE's"}, "in_rev-vdW-DF2": {"bonded": "Ru to 2 Al and 1 Ru; F to 1 Al (×4)", "bonds_to_the_slab_Å": {"Ru1–Ru(s)": [2.38], "Ru1–Al(s)": [3.08, 3.08], "F6–Al(s)": [1.82], "F7–Al(s)": [1.82], "F8–Al(s)": [1.88], "F9–Al(s)": [1.88]}, "own_bonds_Å": {"Ru1–C2": 2.07, "C2–H3": 1.1, "C2–H4": 1.09, "C2–H5": 1.1, "Ru1–F6": 2.15, "Ru1–F7": 2.15, "Ru1–F8": 2.07, "Ru1–F9": 2.07}, "bader_charge_e": -2.16, "bader_charges_e": {"Ru1": 1.09, "C2": -0.15, "H3": 0.03, "H4": 0.04, "H5": 0.03, "F6": -0.81, "F7": -0.81, "F8": -0.79, "F9": -0.79}, "work_function_eV": {"clean": 4.91, "with_it": 4.97}, "d_band_centre_of_the_bonded_atoms_when_clean_eV": -0.83, "largest_move_of_a_slab_atom_Å": 0.32, "poses_and_their_eV_above_it_on_the_structures_mesh": [["Ru to 2 Al and 1 Ru; F to 1 Al (×4)", 0.0], ["Ru to 2 Al and 2 Ru; C to 1 Ru; H to 1 Ru; F to 1 Al (×2); F to 1 Ru", 0.24], ["Ru to 2 Al and 2 Ru; F to 1 Ru (×2); F to 1 Al (×2)", 0.26]], "structure_Å": "Ru1 0.00 0.00 2.02; C2 0.48 0.68 3.92; H3 -0.50 0.91 4.37; H4 1.13 1.56 3.87; H5 0.98 -0.17 4.39; F6 -0.53 2.09 1.95; F7 2.14 0.20 1.95; F8 -2.06 -0.15 2.06; F9 0.55 -1.99 2.06; Al(s) -2.52 0.15 0.27; Al(s) 0.99 -2.33 0.27; Ru(s) 0.20 0.29 -0.34; Al(s) -0.74 2.73 0.26; Al(s) 2.82 0.21 0.26"}, "doubts": ["Some of these results are doubtful; see the notes after them."], "notes_on_the_results": {"doubts": ["In DFT 2 of its 5 starts didn't stay whole, and the lowest of those became Ru(CH3)F3* + F*, so this minimum may be a high and short-lived one, whose energy is no guide to how strongly the face binds it."]}, "run_times": ["a search for a fragment's poses with the learned potential PET-MAD (73 atoms): 511 s on 16 vCPUs (AMD EPYC).", "relaxations with a learned potential, and not DFT (73 atoms): 26 s on one shared H100.", "rev-vdW-DF2 relaxation of a slab, 6 runs (64 to 73 atoms): 22 to 406 s each on 16 vCPUs (AMD EPYC, Intel Xeon).", "rev-vdW-DF2 single point on a slab, with a search for lower electronic states, 3 runs (64 to 73 atoms): 15 to 756 s each on 16 vCPUs (AMD EPYC, Intel Xeon).", "r²SCAN+rVV10 single point on a slab, with a search for lower electronic states, 2 runs (64 to 73 atoms): 202 to 296 s each on 16 vCPUs (Intel Xeon).", "optB88-vdW single point on a slab, with a search for lower electronic states, 2 runs (64 to 73 atoms): 29 to 66 s each on 16 vCPUs (AMD EPYC, Intel Xeon).", "RPBE single point on a slab, with a search for lower electronic states, 2 runs (64 to 73 atoms): 24 to 38 s each on 16 vCPUs (AMD EPYC, Intel Xeon).", "rev-vdW-DF2 force constants of an adsorbate by finite differences in the DFT code, 2 runs (73 atoms): 290 to 699 s each on 16 vCPUs (AMD EPYC, Intel Xeon)."]}